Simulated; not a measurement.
{"formula": "Ag5Sb", "space_group": "Amm2", "property": "relaxed structure and formation energy", "method": {"name": "r²SCAN", "program": "dft", "known_error": "On alloys and other crystals with few anions or none in our tests, it missed measured formation enthalpies by 0.05 eV per atom and volumes by 1.5% on average. Its competing phases and elements may have used any of our builds. Put on one zero, their energies agreed within 0.13 meV per atom in nine of ten, but about one magnetic run in fifty ended in another state."}, "notes": ["A learned potential took the relaxation's first steps, and DFT finished it. No distortion of lower symmetry was looked for, except any that an order of spins or orbitals brings, so the crystal may be unstable against one.", "The values with spin–orbit coupling rest on a further run, with no atom moved. All the others leave it out.", "The hull is built from a list of measured and predicted phases of these elements, in the same method. Most of those were relaxed by a learned potential and then loosely by DFT, which in a few left the potential's cell as it was.", "In our tests the cohesive energies of 22 transition metals missed by 0.4 eV per atom on average, and a compound carries its elements' errors in proportion.", "The states at the Fermi level are averaged over about 0.1 eV.", "A label such as Ag1 counts that element's sites, in the structure's order.", "The formation energy is relative to fcc Ag and rhombohedral Sb."], "structure": {"cell": {"a": 4.732, "b": 3.014, "c": 15.992}, "sites": [["Ag", "2a", 0, 0, 0], ["Ag", "2a", 0, 0, 0.3126], ["Ag", "2a", 0, 0, 0.6563], ["Ag", "2b", 0.5, 0, 0.2071], ["Ag", "2b", 0.5, 0, 0.5534], ["Sb", "2b", 0.5, 0, 0.8855]], "relaxed_in": "r²SCAN", "before_relaxation": {"source": "a calculated one from the Alexandria database", "space_group": "Amm2", "cell": {"a": 4.903, "b": 3.117, "c": 15.255}, "sites": [["Ag", "2a", 0, 0, 0], ["Ag", "2a", 0, 0, 0.326], ["Ag", "2a", 0, 0, 0.6611], ["Ag", "2b", 0.5, 0, 0.2072], ["Ag", "2b", 0.5, 0, 0.5501], ["Sb", "2b", 0.5, 0, 0.8793]]}}, "values": {"formation_energy_eV_per_atom": 0.083, "energy_above_hull_meV_per_atom": 83, "cohesive_energy_eV_per_atom": 2.73, "band_gap_eV": 0.0, "states_at_fermi_level_per_eV_per_atom": 0.28, "unenhanced_sommerfeld_coefficient_mJ_per_K2_per_mol_of_atoms": 0.67, "density_g_per_cm3": 9.63, "volume_Å3_per_atom": 19.01, "magnetic_order": "none", "formation_energy_with_spin_orbit_eV_per_atom": 0.085, "band_gap_with_spin_orbit_eV": 0.0, "states_at_fermi_level_with_spin_orbit_per_eV_per_atom": 0.28, "dimensions_of_bonding": 3, "is_polar": true, "nearest_neighbours_Å": {"Ag–Ag": 2.88, "Ag–Sb": 2.99}, "neighbours": {"Ag1": "10 Ag at 2.92 to 3.35 Å and 2 Sb at 2.99 Å [anticuboctahedron]", "Ag2": "8 Ag at 2.91 to 3.35 Å and 4 Sb at 3.04 Å [anticuboctahedron]", "Ag3": "12 Ag (2 at 2.88, 8 at 2.92 and 2 at 3.01 Å) [anticuboctahedron]", "Ag4": "10 Ag at 2.88 to 3.01 Å and 2 Sb at 3.23 Å [anticuboctahedron]", "Ag5": "10 Ag (4 at 2.88, 4 at 2.93 and 2 at 3.01 Å) and 2 Sb at 3.08 Å [anticuboctahedron]", "Sb": "10 Ag at 2.99 to 3.23 Å and 2 Sb at 3.01 Å [anticuboctahedron]"}, "lowest_mixture_of_other_formulas": [{"formula": "Ag", "share_of_atoms": 0.833}, {"formula": "Sb", "share_of_atoms": 0.167}], "energy_above_that_mixture_meV_per_atom": 83}, "notes_on_the_results": {"notes": ["Another structure of this formula, one from Alexandria in space group Cmmm, lies 45 meV per atom below the crystal. That structure has a formation energy of 0.038 eV per atom and 18.6 Å³ per atom, and is listed with 6 atoms in its primitive cell. On its own mesh of k-points, that structure's gap is zero in r²SCAN.", "No lower state came from starting with parallel or opposed spins."]}, "run_times": {"relaxation_and_ground_state": ["The learned potential PET-MAD, first guess at the structure, which DFT may not use (6 atoms): 13 s on 4 vCPUs (AMD EPYC).", "r²SCAN single point, 10 runs: from 12 s (6 atoms, 336 k-points, spin-polarised, light settings) to 62 s (12 atoms, 168 k-points, spin-polarised, light settings) on 4 vCPUs (Intel Xeon), summing to 5.6 min.", "r²SCAN single point, 2 runs (12 atoms, spin-polarised, light settings): 23 s (192 k-points) and 31 s (168 k-points) on 16 vCPUs (Intel Xeon).", "r²SCAN relaxation (6 atoms, 336 k-points, 6 steps): 45 s on 4 vCPUs (Intel Xeon).", "r²SCAN relaxation (6 atoms, 972 k-points, 7 steps): 15 s on 16 vCPUs (AMD EPYC).", "r²SCAN single point with band energies (6 atoms, 400 k-points, bands at 319 k-points): 15 s on 16 vCPUs (Intel Xeon).", "r²SCAN single point with density of states (6 atoms, 200 k-points, 1,600-point k-mesh for the density of states): 41 s on 4 vCPUs (Intel Xeon).", "r²SCAN+SOC single point with density of states (6 atoms, 200 k-points, 1,600-point k-mesh for the density of states): 44 s on 16 vCPUs (Intel Xeon).", "Together these used 63 vCPU-minutes."]}}